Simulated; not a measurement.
{"formula": "Ni2AgIn2", "space_group": "P4/mbm", "property": "electric field gradients and quadrupole couplings", "method": {"name": "r²SCAN", "program": "our DFT code", "known_error": "In our tests on 74 crystals, 83 quadrupole couplings of various elements lay typically 10% from the measured ones, and within 25% four times in five, though small ones can be far off."}, "notes": ["The gradients are for atoms at rest. Vzz is the tensor's principal value of largest size. A coupling is the size of eQVzz/h, for the isotope's tabulated quadrupole moment Q (Stone, IAEA, INDC(NDS)-0833, 2021).", "Spin–orbit coupling is left out, which can move the gradients at and beside In. In our tests it moved some heavy elements' by next to nothing, and Bi's in Bi₂Se₃ by over half.", "The gradient at Ni is less sure than the known error says. In our repeats of gradients over 0.3 × 10²¹ V/m² that passed our other checks, our DFT code's and VASP's sizes differed by over a quarter at 17 of 48 sites of Ni and 12 of 44 of Ir, against 4% of all others."], "caution": "Some of these results are doubtful; see the notes after them.", "structure": {"cell": {"a": 7.17, "c": 3.105}, "sites": [["Ni", "4g", 0.1281, 0.6281, 0], ["Ag", "2a", 0, 0, 0], ["In", "4h", 0.3322, 0.8322, 0.5]], "relaxed_in": "r²SCAN", "starting_structure": "a calculated one from the Alexandria database"}, "values": {"sites": {"Ni": {"Vzz_1e21_V_per_m2": -1.27, "asymmetry": 0.97, "isotope": "61Ni", "quadrupole_coupling_size_MHz": 4.97, "highest_NQR_line_MHz": 2.84}, "Ag": {"Vzz_1e21_V_per_m2": 6.72, "asymmetry": 0.0}, "In": {"Vzz_1e21_V_per_m2": 10.4, "asymmetry": 0.8, "Vzz_axis": "at right angles to c", "isotope": "115In", "quadrupole_coupling_size_MHz": 194, "highest_NQR_line_MHz": 30.6}}}, "ground_state": {"method": "r²SCAN", "program": "our DFT code", "energy_above_hull_meV_per_atom": 105, "magnetic_order": "none"}, "notes_on_the_results": {"notes": ["By Löwdin's projections, In's p orbital along the axis of Vzz holds 0.81 electrons, and the two across it 0.84 each on average. These counts move charge from anions to cations, so they compare only between sites with like neighbours, and to about 0.03 electron. In our tests an imbalance of under 0.2 electron followed the gradient poorly.", "At Ni and Ag, a coarser mesh of k-points may change the gradient by up to a quarter, or by 0.04 × 10²¹ V/m² where it is small.", "Where the asymmetry is near 1, Vzz's sign and axis say little."]}, "run_times": {"this_property": ["Our DFT code, r²SCAN single point with electric field gradients (10 atoms, 2,304 k-points): 15 s on 16 vCPUs (AMD EPYC).", "Our DFT code, r²SCAN single point with electric field gradients (10 atoms, 1,176 k-points): 51 s on 4 vCPUs (Intel Xeon).", "Our DFT code, r²SCAN single point (10 atoms, 550 k-points): 73 s on 4 vCPUs (Intel Xeon).", "Together these used 12 vCPU-minutes."]}}